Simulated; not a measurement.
{"formula": "TlNi3O6", "space_group": "C2/m", "property": "effective masses", "method": {"name": "r²SCAN+U without spin–orbit coupling or phonons, as the bare bands' conductivity masses, averaged over each edge's carriers at 300 K", "program": "The DFT code and BoltzTraP2 26.3.1", "known_error": "We have no test on magnets, whose masses depend strongly on the functional and the U."}, "notes": ["A carrier's mass is the harmonic mean over directions.", "The distance to the next band is the least at one k-point, among the states within 0.1 eV of the edge.", "A density-of-states mass is that of one band with both spins which would hold as many carriers.", "The moments are held in their order, which a real crystal may have lost at 300 K. Another order, even of nearly the same energy, can halve or double a heavy mass.", "These masses can depend strongly on the U, and with the same U two codes differed by a quarter in one of our tests. Real carriers in such a crystal may hop as small polarons, which are left out.", "Coordinates of k are in the reciprocal axes of the conventional cell.", "The remaining notes are on the crystal's structure and ground state.", "In our tests on oxides, the gap in r²SCAN with a U missed measured ones by 0.5 eV on average, and was about as often too wide as too narrow.", "r²SCAN+U can choose the wrong magnetic order, or give one to a crystal that really has none."], "caution": "Some of these results are doubtful; see the notes after them.", "values": {"electron_mass_mₑ": 1.6, "electron_masses_by_direction_mₑ": {"at 6° from a": 0.87, "along b": 2.7, "at 6° from the normal to the ab plane": 3.2}, "electron_density_of_states_mass_mₑ": 2.4, "effective_density_of_conduction_states_at_300_K_per_cm3": 9.6e+19, "conduction_bottom_at": "near k = (0.4, 0, −0.23)", "distance_to_the_next_conduction_band_of_its_spin_eV": 0.21, "distance_to_the_conduction_bottom_of_the_other_spin_eV": 0.66, "hole_mass_mₑ": 2.9, "hole_masses_by_direction_mₑ": {"at 11° from [101]": 1.5, "along b": 4.6, "at 4° from [10−1]": 7.9}, "hole_density_of_states_mass_mₑ": 4.8, "effective_density_of_valence_states_at_300_K_per_cm3": 2.7e+20, "valence_top_at": "Γ", "distance_to_the_next_valence_band_of_its_spin_eV": 0.08, "distance_to_the_valence_top_of_the_other_spin_eV": 1.11}, "structure": {"cell": {"a": 4.965, "b": 8.728, "c": 5.62, "beta": 104.97}, "sites": [["Tl", "2a", 0, 0, 0], ["Ni", "2d", 0, 0.5, 0.5], ["Ni", "4h", 0, 0.1641, 0.5], ["O", "4i", 0.2072, 0, 0.708], ["O", "8j", 0.2298, 0.3429, 0.676]], "relaxed_in": "r²SCAN+U (U = 2.4 eV on Ni)", "starting_structure": "a calculated one, made by putting other elements into a structure from the Materials Project or the Crystallography Open Database and relaxing it with the learned potential PET-OMat"}, "ground_state": {"method": "r²SCAN+U", "program": "dft", "energy_above_hull_meV_per_atom": 79, "magnetic_order": "ferromagnetic", "kind_of_order_is_decided_in_this_method": false}, "notes_on_the_results": {"notes": ["The gap of these bands, 0.39 eV, is well under HSE06's, 1.72, but HSE06 can overstate the gaps of such compounds, so either may be the nearer.", "The real crystal may be a metal, without these band edges.", "The remaining notes are on the crystal's structure and ground state.", "The magnetic order is undecided, since the lowest states are too close to rank with confidence.", "The gap depends on the order: in r²SCAN+U and on the same k-points, another state, with opposed spins and no net moment, has a gap that is 0.20 eV wider."]}, "run_times": {"this_property": ["r²SCAN+U single point with band energies, 6 runs (10 atoms, 360 k-points, spin-polarised): from 6 s (bands at 2 k-points) to 30 s (bands at 138 k-points) on 16 vCPUs, summing to 1.8 min.", "BoltzTraP2, band interpolation and Boltzmann transport (10 atoms, 4 bands, 648 irreducible k-points): 11 s on 4 vCPUs (AMD EPYC).", "Together these used 29 vCPU-minutes."]}}